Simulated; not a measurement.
{"property": "capture of carriers at a defect's level", "host": "rutile TiO₂", "formula": "TiO2", "space_group": "P4_2/mnm", "defect": "Ru on a site of Ti", "symbol": "Ru_Ti", "level": "(+2/+1)", "series": ["Capture at the levels of Ru_Ti in rutile TiO₂", "Capture at the (+2/+1) level of Ru_Ti in rutile TiO₂, alone and with a neighbouring defect", "Capture at the (+2/+1) level of defects on a site of Ti in rutile TiO₂", "Capture at the (+2/+1) level of Ru on a cation's site, in several hosts"], "method": "Every value is calculated by DFT, and not measured, in our plane-wave PAW DFT code. Each is under its method's name: the screened hybrid HSE06; DD-r²SCAN, which is r²SCAN with a share of 1/ε∞ = 0.143 of unscreened exact exchange; the middle-range hybrid HISS; or plain r²SCAN, whose gap is too narrow. The cell has 144 sites, on r²SCAN's lattice, with one mean-value k-point and smooth cutoffs centred on 510 eV (HSE06 and HISS) and 540 eV (DD-r²SCAN and r²SCAN). Each charge's start came from a search of many sites, shapes and spins in r²SCAN and HSE06. HSE06 relaxed those starts. To find two states that a downhill path joins, one charge's structure is then given the other charge and relaxed. Each method relaxed both states at those spins, and followed each along the line through the minima, with closed shells kept unpolarised. Lower electronic states were searched for at both minima's structures, and not at the other points. The points take a looser SCF tolerance than the default, which moved a test's energy by under 0.2 meV. Where the carrier leaves its orbital on the defect, the difference of the two curves is extended as a straight line. Levels have Kumagai and Oba's correction (Phys. Rev. B 89, 195205), and count from that method's own band edges. The ions beyond the cell are added, as a second vibration that a point charge displaces, to the relaxation energies, Huang–Rhys factors, light, barriers and cross-sections. Cross-sections follow Alkauskas, Yan and Van de Walle (Phys. Rev. B 90, 075202), on each method's anharmonic curves. All take HSE06's electron–phonon coupling with the bands within 26 meV of the edge, uncorrected for the cell's charge, and a point charge's Sommerfeld factor at HSE06's harmonic mean mass. That analysis is by our own code. There is no spin–orbit coupling, dispersion term, vibrational entropy or narrowing of the gap by vibrations.", "lab_check": {"result": "This kind missed most of the marks that were set before it was compared with measurements. Only its levels passed. The figures are HSE06's, mostly for Si, Ge and GaN, and no gate oxide or silicon nitride was checked.", "levels": "Passed in HSE06 and DD-r²SCAN, and missed in the other two. 55 of 57 were found, and missed by 0.13 eV on average (10% of the gap), and by up to 0.67. DD-r²SCAN's missed by 0.13, HISS's by 0.18 and r²SCAN's by 0.28. Differences within a host missed by 0.14 eV, which is 90% of their mean size, though those over 0.2 eV had the right sign in 93% of pairs. The only three in oxides (Ga₂O₃ and ZnO) were all about 0.4 eV too shallow (34 to 71% of their depth). HSE06's gaps of GaN and AlN are 8% too narrow, and the other hybrids' 5 to 16% too wide. Oxides' gaps may be further off.", "relaxation_energies": "Missed. 20 were too large by 0.17 eV on average (53% of the measured mean), as an offset and not a factor, and the other hybrids' were larger still. In GaN about 0.07 eV of that comes from how the measured ones are defined. Changes within a host were good to 28%, and those over 0.1 eV had the right sign in 96% of pairs. Ten phonon energies were 37% too low, largely as they leave out the ions beyond the cell.", "light": "Missed. All 16 energies were too low, by 0.45 eV on average (17%; DD-r²SCAN's missed by 12% and HISS's by 11%) and by up to 1.3 in ZnO, though changes over 0.2 eV within a host all had the right sign. Ten widths in GaN were within 11% on average, but their order was unreliable.", "cross_sections": "Missed badly. 30 of 44 got a value. The 16 that release under three times their relaxation energy were off by a median factor of 10, and by up to 10⁵. The other 14 were off by a median factor of about 6,000, and by up to 10¹⁰ or more, nearly all too low, as were all 7 at attractive centres.", "barriers": "Missed. The cross-sections' own had a value for only 11, which missed by 0.02 eV on average, or as much as their size. Of the 16 classical barriers on the curves, 8 were under 0.1 eV, and the rest were 0.12 to 2.3 eV. So a high barrier or a small cross-section here doesn't show that the real capture is slow."}, "known_error": "A random sample, of 69 levels of 25 defects, was repeated in HSE06 in a cell about twice as large, at one k-point. In gaps over 2 eV the levels moved by 0.3% of the gap on average, the relaxation energies by 1.5% of their mean and the barriers by 5% of theirs. In narrower gaps those were 1.3%, 7% and 27%, the last mostly in a few cases. Cross-sections typically moved under twofold, but at worst by over 10⁵ (in Ge). By the later, fuller set of those repeats, about one in nine distances between the minima, and one in seven Huang–Rhys factors, moved by 10% or more. Searching 26 crossings in all coordinates changed their barriers by about 20% of their mean, and lowered 5 by over 0.1 eV. In a small cell, VASP's HSE06 repeated 172 sums of the two relaxation energies to 0.3% of their mean in the wider gaps, and to 0.5% in the narrower. In one more it ended in another electronic state, and was 55% higher. A barrier that rests on an extended curve is rough. Searching 47 defects again, with three times the random moves, found a state that was over 0.1 eV lower at 5 of their 154 stable charges (3%), all in oxides.", "definitions": "Q is the mass-weighted distance along the straight line from the higher charge's minimum (x = 0) to the lower's (x = 1). A charge's relaxation energy is its energy at the other's structure above its own minimum. Its phonon energy is from the cell's curvature along Q about that minimum, and its Huang–Rhys factor counts the phonons in its relaxation. A barrier on the curves is the least classical energy at which the two states meet, with the carrier at its band's edge. Tunnelling or a crossing off the line can make a real activation energy far lower, and a repulsive centre's field adds to it. Marcus's is (released − λ)²/4λ, for the mean relaxation energy λ, where the two are within twofold. A capture is inverted if it releases more than the final charge's relaxation energy. Light's energies are vertical ones, between the level and that band's edge. They're given where they lie in the gap and both charges keep the carrier on the defect, and don't show that it glows. A width is at half height, for a Gaussian. It takes one vibration along the line for all those in the cell, and so is narrower than they would give wherever soft and stiff ones both take part. A cross-section is for direct capture by many phonons alone, into one final structure, and is the coefficient over √(3kT/m), with the density-of-states mass. It leaves out capture through excited or hydrogen-like states, other vibrations, Auger capture and light, so a real one can be far larger. The carrier is taken to be in its band, though many oxides trap holes by themselves. A host's atom between the sites, with an empty site beside it, has sometimes just swung aside by about 1 Å, with its bonds whole. A small v is a vacancy.", "notes_with_values_in_HSE06_unless_they_name_another_method": ["This host has a very soft polar vibration, so its values depend more than most on the cell and the lattice.", "In this host HSE06 traps a hole with no defect, about 0.23 eV from its band's edge, and an electron about 0.21 eV from its own. So a defect binds one only by as much as its level is deeper than that.", "Some of these results are doubtful; see the notes after them."], "band_gap_eV": {"HSE06": 3.42, "DD-r²SCAN": 3.47, "HISS": 4.16, "r²SCAN": 2.22}, "level_above_valence_band_eV": {"HSE06": 0.5, "DD-r²SCAN": 0.49, "HISS": 0.51, "r²SCAN": 0.14}, "distance_between_the_minima_u½Å": {"HSE06": 2.62, "DD-r²SCAN": 2.51, "HISS": 2.86, "r²SCAN": 1.53}, "longest_move_of_an_atom_Å": {"HSE06": 0.12, "DD-r²SCAN": 0.11, "HISS": 0.12, "r²SCAN": 0.06}, "part_of_each_relaxation_energy_from_ions_beyond_the_cell_eV": 0.26, "states": [{"charge": 2, "net_spin_μB": 2, "structure_in_HSE06": "One Ru lies on a 6-fold site of Ti, with 6 O at 1.80 to 2.08 Å.", "relaxation_is_a_rough_one_from_an_extended_curve_in": "DD-r²SCAN and r²SCAN", "relaxation_energy_eV": {"HSE06": 0.73, "DD-r²SCAN": 0.69, "HISS": 0.83, "r²SCAN": 0.52}, "phonon_energy_meV": {"HSE06": 28, "DD-r²SCAN": 27, "HISS": 28, "r²SCAN": 32}, "Huang_Rhys_factor": {"HSE06": 20.0, "DD-r²SCAN": 19.0, "HISS": 23.0, "r²SCAN": 11.0}}, {"charge": 1, "net_spin_μB": 3, "structure_in_HSE06": "One Ru lies on a 6-fold site of Ti, with 6 O at 1.92 to 1.97 Å.", "relaxation_energy_eV": {"HSE06": 0.97, "DD-r²SCAN": 0.89, "HISS": 1.11, "r²SCAN": 0.61}, "phonon_energy_meV": {"HSE06": 29, "DD-r²SCAN": 28, "HISS": 29, "r²SCAN": 36}, "Huang_Rhys_factor": {"HSE06": 27.0, "DD-r²SCAN": 25.0, "HISS": 32.0, "r²SCAN": 13.0}}], "electron_capture": {"reaction": "Ru_Ti(+2) + e⁻ → Ru_Ti(+1)", "centre": "attractive", "energy_released_eV": {"HSE06": 2.92, "DD-r²SCAN": 2.99, "HISS": 3.65, "r²SCAN": 2.07}, "Marcus's_barrier_eV": {"HSE06": 1.26, "DD-r²SCAN": 1.54, "HISS": 1.84, "r²SCAN": 1.0}, "emitted_light_eV": {"HSE06": 1.95, "DD-r²SCAN": 2.1, "HISS": 2.54, "r²SCAN": 1.46}, "its_width_at_0_K_eV": {"HSE06": 0.52, "DD-r²SCAN": 0.5, "HISS": 0.54, "r²SCAN": 0.46}, "doubts_on_the_cross_section": "In HSE06 the capture releases over three times its relaxation energy, where one vibration gives far too little, and other routes usually take over. The coupling along the line is very weak, as it is where symmetry forbids it, so other vibrations, or a band just past the edge, may carry the capture. An attractive centre often captures much faster through its hydrogen-like states.", "direct_multiphonon_cross_section_at_300_K_cm²": {"HSE06": "under 1e-24", "DD-r²SCAN": "under 1e-24", "HISS": "under 1e-24", "r²SCAN": 1.1e-24}, "in_HSE06": {"coupling_eV_per_u½Å": 0.0003, "coupling_taken_at": "Ru_Ti(+1)", "Sommerfeld_factor_at_300_K": 1.3}}, "hole_capture": {"reaction": "Ru_Ti(+1) + h⁺ → Ru_Ti(+2)", "centre": "repulsive", "energy_released_eV": {"HSE06": 0.5, "DD-r²SCAN": 0.49, "HISS": 0.51, "r²SCAN": 0.14}, "barrier_rests_on_an_extended_curve_in": "DD-r²SCAN and r²SCAN", "barrier_on_the_curves_eV": {"HSE06": 0.03, "DD-r²SCAN": 0.02, "HISS": 0.04, "r²SCAN": 0.07}, "Marcus's_barrier_eV": {"HSE06": 0.04, "DD-r²SCAN": 0.03, "HISS": 0.05, "r²SCAN": 0.08}, "absorbed_light_that_frees_the_carrier_eV": {"HSE06": 1.47, "DD-r²SCAN": 1.38, "HISS": 1.62, "r²SCAN": 0.75}, "direct_multiphonon_cross_section_at_300_K_cm²": {"HSE06": 1.2e-14, "DD-r²SCAN": 1.3e-14, "HISS": 6.9e-15, "r²SCAN": 6.6e-16}, "its_range_among_the_hybrids_in_decades": 0.3, "in_HSE06": {"coupling_eV_per_u½Å": 0.034, "coupling_taken_at": "Ru_Ti(+2)", "Sommerfeld_factor_at_300_K": 0.79, "coefficient_at_300_K_cm³_per_s": 8.5e-08, "cross_section_cm²": {"150 K": 1.6e-14, "450 K": 9.7e-15}, "its_activation_energy_near_300_K_eV": -0.01}}, "agreement_between_methods": {"the_level_lies": {"in the gap's lower half": "HSE06, DD-r²SCAN, HISS and r²SCAN"}, "the_lower_barrier_on_the_curves_is": {"the hole's": "HSE06, DD-r²SCAN, HISS and r²SCAN"}, "the_electron's_capture_is": {"inverted": "HSE06, DD-r²SCAN, HISS and r²SCAN"}, "the_hole's_capture_is": {"not inverted": "HSE06, DD-r²SCAN, HISS and r²SCAN"}, "range_of_λ_among_the_hybrids_as_percent_of_its_mean": 21}, "atoms_in_HSE06": {"orbital_that_takes_the_carrier": "By Löwdin's projections at x = 0.5 and one k-point, which can make like atoms differ, it has 37% on Ru1 (mostly d), 18% on O2 (mostly p), 17% on O3 (mostly p) and 10% on O1 (mostly p), and 2% on the half of the atoms that is furthest from the defect.", "bonds_and_near_distances_that_change_most_Å_from_+2_to_+1": ["O1–Ru1 1.804 → 1.951", "Ti1–O3 2.119 → 1.979", "O1–Ti3 2.131 → 1.991", "Ti4–O1 2.131 → 1.994", "Ti2–O2 2.121 → 1.986", "O6–Ru1 2.078 → 1.971"], "columns": "atom | place at x = 0, in Å from the defect's middle | move to x = 1, in Å | moments at x = 0 and 1, in μB | Bader charges likewise", "nearest_atoms": ["Ru1 | 0.00 0.00 0.00 | 0.07 -0.08 0.00 | 1.35 2.04 | 2.39 2.27", "O1 | -1.28 1.28 0.00 | -0.03 0.03 0.00 | 0.14 0.09 | -0.99 -1.14", "O2 | -0.76 -0.97 -1.36 | -0.05 0.00 -0.10 | 0.04 0.16 | -1.00 -1.12", "O3 | 0.97 0.76 1.36 | 0.00 0.05 0.10 | 0.04 0.15 | -1.01 -1.12", "O4 | 0.96 0.83 -1.46 | 0.01 -0.02 0.00 | 0.15 0.15 | -1.11 -1.12", "O5 | -0.83 -0.96 1.46 | 0.02 -0.01 0.00 | 0.15 0.15 | -1.11 -1.12", "O6 | 1.47 -1.47 0.00 | 0.00 0.00 0.00 | 0.02 0.07 | -1.16 -1.15", "Ti1 | 0.02 -0.12 3.04 | 0.06 0.08 -0.04 | 0.01 0.01 | 2.45 2.46", "Ti2 | 0.13 -0.02 -3.04 | -0.07 -0.05 0.04 | 0.01 0.01 | 2.45 2.46", "Ti3 | -2.29 2.33 -1.55 | 0.08 -0.05 0.06 | 0.01 0.01 | 2.44 2.46", "Ti4 | -2.33 2.29 1.55 | 0.06 -0.07 -0.06 | 0.01 0.01 | 2.44 2.46"]}, "curves_in_HSE06": {"columns": "x | Q in u½Å | the cell's energy in eV above its own minimum, of Ru_Ti(+2) | of Ru_Ti(+1). Brackets mark a point that the curve leaves out, as one charge's electrons are changing their state there or before it, and a dash one that wasn't obtained.", "points": ["-1.63 | -4.27 | 2.639 | (5.489)", "-1.26 | -3.30 | 1.436 | 4.270", "-0.88 | -2.31 | 0.638 | 2.810", "-0.49 | -1.28 | 0.177 | 1.666", "0.00 | 0.00 | 0.000 | 0.711", "0.25 | 0.66 | 0.038 | 0.392", "0.50 | 1.31 | 0.142 | 0.172", "0.75 | 1.97 | 0.294 | 0.043", "1.00 | 2.62 | 0.473 | 0.000", "1.45 | 3.81 | (0.625) | 0.142", "1.92 | 5.04 | – | 0.624", "2.35 | 6.16 | – | 1.440", "2.76 | 7.22 | – | 2.646"]}, "host_crystal": {"primitive_cell_Å": ["0.0000 0.0000 2.9532", "4.5962 0.0000 0.0000", "0.0000 4.5962 0.0000"], "supercell_matrix": [[3, 0, 2], [-3, 2, 0], [-3, 0, 2]], "nearest_image_Å": 12.8, "means_over_directions_in_r²SCAN": {"optical_permittivity": 7.0, "static_permittivity": 562.0, "mean_longitudinal_optical_phonon_meV": 95}, "masses_of_one_band_and_valley_in_HSE06": {"electron": {"density_of_states": 0.89, "harmonic_mean": 0.84}, "hole": {"density_of_states": 2.6, "harmonic_mean": 2.6}}}, "notes_on_the_results": {"notes_with_values_in_HSE06_unless_they_name_another_method": ["At the other charge's structure Ru_Ti(+2) has a lower electronic state than the one whose values are given: by 0.09 eV in HISS (net spin 4 μB).", "With no defect, this host traps two holes in HSE06 as an O–O bond, and this level is little deeper than that, if at all. "]}, "run_times": ["HSE06 relaxation and search for lower electronic states in our DFT code, 3 runs (144 atoms): 60 to 63 s each on one H100.", "HSE06 in our DFT code: both charges' relaxations, the points of both curves, and the searches for lower electronic states (144 atoms): 277 s on one H100.", "HSE06 relaxation of the perfect supercell, and band edges in the primitive cell, in our DFT code (144 atoms): 18 s on one H200.", "HSE06 electron–phonon couplings with the band edges in our DFT code (144 atoms): 152 s on one H100.", "DD-r²SCAN in our DFT code: both charges' relaxations, the points of both curves, and the searches for lower electronic states (144 atoms): 289 s on one H100.", "DD-r²SCAN relaxation of the perfect supercell, and band edges in the primitive cell, in our DFT code (144 atoms): 30 s on one H200.", "HISS in our DFT code: both charges' relaxations, the points of both curves, and the searches for lower electronic states (144 atoms): 329 s on one H100.", "HISS relaxation of the perfect supercell, and band edges in the primitive cell, in our DFT code (144 atoms): 29 s on one H100.", "r²SCAN in our DFT code: both charges' relaxations, the points of both curves, and the searches for lower electronic states (144 atoms): 863 s on 32 vCPUs (Intel Xeon 6975P-C).", "r²SCAN relaxation of the perfect supercell, and band edges in the primitive cell, in our DFT code (144 atoms): 14 s on 32 vCPUs (AMD EPYC)."]}